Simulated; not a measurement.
{"formula": "Ni4CuSb", "space_group": "C2/m", "property": "Mössbauer parameters", "of": {"nucleus": "121Sb"}, "method": {"name": "r²SCAN", "program": "dft", "known_error": "In our tests its isomer shifts missed 16 measured ones by 0.5 mm/s on average, and its quadrupole couplings missed 83 measured ones of various elements, three of them Sb's, by 10% in the median."}, "notes": ["The parameters are for atoms at rest. Velocities are for the γ ray of 37.13 keV. The coupling is eQVzz, for the ground level's tabulated quadrupole moment Q of −543 mb (Stone, IAEA, INDC(NDS)-0833, 2021).", "The isomer shift is against InSb, from the density at the nucleus by a straight line that is fitted to the measured shifts of 16 sites. In our tests that line put InSb itself at +0.47 mm/s, and not at zero. How well it ranks similar crystals hasn't been tested.", "Spin–orbit coupling is left out, which can move the gradients at and beside Sb. In our tests it moved some heavy elements' by next to nothing, and Bi's in Bi₂Se₃ by over half."], "values": {"sites": {"Sb": {"isomer_shift_mm_per_s": 3.16, "quadrupole_coupling_mm_per_s": -3.23, "Vzz_1e21_V_per_m2": 7.36, "asymmetry": 0.45, "Vzz_axis": "along c (towards a neighbouring Cu)"}}}, "structure": {"cell": {"a": 8.072, "b": 3.616, "c": 5.23, "beta": 108.79}, "sites": [["Ni", "4i", 0.3294, 0, 0.1554], ["Ni", "4i", 0.3346, 0, 0.6787], ["Cu", "2a", 0, 0, 0], ["Sb", "2c", 0, 0, 0.5]], "relaxed_in": "r²SCAN", "starting_structure": "a calculated one from the Alexandria database"}, "ground_state": {"method": "r²SCAN", "program": "dft", "energy_above_hull_meV_per_atom": 81, "magnetic_order": "none"}, "notes_on_the_results": {"notes": ["By Löwdin's projections, Sb's valence shell holds 1.59 s and 3.69 p electrons, of which the p orbital along the axis of Vzz holds 1.21 electrons, and the two across it 1.24 each on average. These counts move charge from anions to cations, so they compare only between sites with like neighbours, and to about 0.03 electron. In our tests an imbalance of under 0.2 electron followed the gradient poorly. In a few test crystals an s electron was worth about −19 mm/s of shift, and a p electron +1."]}, "run_times": {"this_property": ["r²SCAN single point with electric field gradients, 2 runs (6 atoms): 23 s (2,800 k-points) and 43 s (6,084 k-points) on 16 vCPUs (AMD EPYC).", "r²SCAN single point (6 atoms, 1,280 k-points): 47 s on 4 vCPUs (AMD EPYC).", "Together these used 21 vCPU-minutes."]}}